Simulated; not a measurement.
{"formula": "LiGaTe2", "space_group": "I-42d", "property": "relaxed structure and ground state", "method": {"name": "r²SCAN+rVV10", "program": "dft", "spin_orbit_shift_from": {"band gap": "r²SCAN+rVV10+SOC", "formation energy": "r²SCAN+rVV10+SOC"}, "in_general": "The crystal is relaxed with density functional theory in a plane-wave PAW code, using r²SCAN+rVV10, with spin. That is r²SCAN, a meta-GGA functional, with the nonlocal rVV10 term for dispersion forces. DFT starts from a learned potential's guess (PET-MAD or PET-OMat) where that lies near the starting structure, and from the starting structure too where the guess goes far. A few collinear magnetic orders are tried wherever a moment survives, and the relaxation keeps the starting symmetry unless such an order lowers it. All this is at 0 K, for perfectly ordered crystals, without zero-point energy, spin–orbit coupling or a Hubbard U."}, "structure": {"cell": {"a": 6.335, "c": 11.754}, "sites": [["Li", "4a", 0, 0, 0], ["Ga", "4b", 0, 0, 0.5], ["Te", "8d", 0.2654, 0.25, 0.125]], "relaxed_in": "r²SCAN+rVV10", "starting_structure": "a calculated one from the Materials Project", "before_relaxation": {"space_group": "I-42d", "cell": {"a": 6.357, "c": 11.859}, "sites": [["Li", "4a", 0, 0, 0], ["Ga", "4b", 0, 0, 0.5], ["Te", "8d", 0.2661, 0.25, 0.125]]}}, "values": {"volume_Å3_per_atom": 29.48, "density_g_per_cm3": 4.67, "formation_energy_eV_per_atom": -0.716, "cohesive_energy_eV_per_atom": 3.13, "band_gap_eV": 2.02, "least_direct_gap_eV": 2.23, "formation_energy_with_spin_orbit_eV_per_atom": -0.709, "band_gap_with_spin_orbit_eV": 1.8, "magnetic_order": "none"}, "notes_on_the_results": {"notes": ["Relaxed LiGaTe₂: space group I-42d, 8 atoms in the primitive cell, 29.48 Å³ per atom, 4.67 g/cm³", "Neighbours: Li has 4 Te at 2.74 Å [LiTe₄ tetrahedron, angles 107 to 115°]. Ga has 4 Te at 2.62 Å [GaTe₄ tetrahedron]. Te has 2 Ga at 2.62 Å and 2 Li at 2.74 Å.", "Formation energy: −0.716 eV per atom, from bcc Li (space group Im-3m), α-Ga (space group Cmce) and trigonal Te (space group P3_121).", "Magnetism: no moments survive from a start with parallel spins.", "Band gap (r²SCAN+rVV10): 2.02 eV, indirect, from Γ to the zone-boundary point k = (0, 0, 1). The least direct gap is 2.23 eV, at Γ. Here k is in the reciprocal axes of the conventional cell.", "Band gap in r²SCAN+rVV10, with spin–orbit coupling: 1.80 eV, against 2.02 eV without it. With it the least direct gap is 1.99 eV.", "In r²SCAN+rVV10 the coupling raises the formation energy by 0.007 eV per atom, to −0.709."]}, "run_times": {"this_calculation": ["r²SCAN+rVV10 single point, 3 runs (8 atoms): from 4 s (3×3×3 k-mesh) to 19 s (200 k-points) on 4 vCPUs, summing to 32 s.", "r²SCAN+rVV10 relaxation (8 atoms, 36 k-points, 6 steps): 9 s on 4 vCPUs (Intel Xeon 6975P-C).", "r²SCAN+rVV10 single point with band energies (8 atoms, 36 k-points, bands at 49 k-points): 14 s on 16 vCPUs (Intel Xeon).", "r²SCAN+rVV10 single point with band energies (8 atoms, 36 k-points, bands at 24 k-points): 9 s on 4 vCPUs (Intel Xeon 6975P-C).", "r²SCAN+rVV10+SOC single point with band energies, 2 runs (8 atoms, 3×3×3 k-mesh): 21 s (with a search for the band edges over many further k-points) and 23 s (bands at 8 k-points) on 4 vCPUs (Intel Xeon).", "Together these used 10 vCPU-minutes."]}}